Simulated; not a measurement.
{"formula": "Ba(IO3)2·H2O", "space_group": "C2/c", "property": "the elastic constants, and the bulk, shear and Young's moduli", "method": {"name": "small strains, starting from the crystal as relaxed in AM05", "program": "VASP 6.6.1", "run_in": "AM05", "as_run": ["VASP strained the relaxed crystal, in AM05."], "in_general": "The cell is strained slightly along each independent direction, its atoms are relaxed, and the elastic constants are read from the stresses, in the ground state's own method and magnetic order. The moduli are Hill's means for a dense polycrystal at 0 K. They say how a perfect crystal gives at first, and nothing of when it yields or breaks. Our DFT code, VASP or ABINIT gives the forces and stresses, and our own scripts fit the constants to them. Outside our DFT code they also relax the atoms, and they correct VASP's stress for its cutoff."}, "notes": ["VASP strained the relaxed crystal, in AM05."], "caution": "Some of these results are doubtful; see the notes after them.", "values": {"bulk_modulus_in_GPa": null, "shear_modulus_in_GPa": null, "Young's_modulus_in_GPa": null}, "structure": {"cell": {"a": 13.402, "b": 8.116, "c": 8.995, "beta": 131.79}, "sites": [["Ba", "4e", 0, 0.1413, 0.25], ["H", "8f", 0.0318, 0.2562, 0.8644], ["I", "8f", 0.1815, 0.4681, 0.6905], ["O", "4e", 0, 0.8137, 0.25], ["O", "8f", 0.0792, 0.3438, 0.0809], ["O", "8f", 0.1528, 0.0563, 0.6378], ["O", "8f", 0.1802, 0.4086, 0.4947]], "relaxed_in": "AM05", "starting_structure": "a measured one from the Crystallography Open Database"}, "notes_on_the_results": {"notes": ["Stiffness: a strain of about 1% moves atoms by up to 0.28 Å, too far for the stresses to be taken as linear in it, so there are no reliable elastic constants. The crystal is very soft along that motion, or unstable. Atoms of the site O1 move furthest, one of them roughly along [101], under the strain ε₅ = +1.5%, ε₆ = −1.5% (x along a and y in the plane of a and b).", "A linear fit to the stresses all the same gives, in GPa, C₁₁ = 33.1, C₁₂ = 12.8, C₁₃ = 16.8, C₂₂ = 38.7, C₂₃ = 24.2, C₃₃ = 81.0, C₄₄ = 9.2, C₅₅ = 9.3, C₆₆ = −11.0, C₁₅ = 0.4, C₂₅ = −3.5, C₃₅ = 3.0, C₄₆ = 9.5 (atoms relaxed under strains of about 1%, x along a and y in the plane of a and b). By those the crystal would be mechanically unstable. These numbers may be far off, and don't count as results."]}, "run_times": {"this_calculation": ["The learned potential PET-OMat, finite-difference Hessian to precondition DFT's relaxation, 8 runs (24 atoms): 11 to 14 s each on 4 vCPUs (Intel Xeon), summing to 97 s.", "VASP, AM05 relaxation in a fixed cell for the elastic constants, 8 runs (24 atoms, 60 k-points): from 6.4 min (3 steps) to 47 min (16 steps) on 32 vCPUs, summing to 2.7 h.", "Together these used 87 vCPU-hours."]}}